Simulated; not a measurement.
{"formula": "Na6CoBr6Cl2", "space_group": "R-3m", "property": "relaxed structure and formation energy", "method": {"name": "r²SCAN+U+rVV10 (U = 2.3 eV on Co)", "program": "dft", "known_error": "On oxides and halides with a U in our tests, it missed measured formation enthalpies by 0.03 eV per atom and volumes by 2% on average. Its competing phases and elements may have used any of our builds. Put on one zero, their energies agreed within 0.13 meV per atom in nine of ten, but about one magnetic run in fifty ended in another state."}, "notes": ["A learned potential took the relaxation's first steps, and DFT finished it. No distortion of lower symmetry was looked for, except any that an order of spins or orbitals brings, so the crystal may be unstable against one.", "The hull is built from a list of measured and predicted phases of these elements, in the same method. Most of those were relaxed by a learned potential and then loosely by DFT, which in a few left the potential's cell as it was.", "The energies of the metals with a U, and of O₂, F₂ and Cl₂, each have a shift that is fitted to measured formation enthalpies.", "A label such as Na1 counts that element's sites, in the structure's order.", "The formation energy is relative to bcc Na, Co's fitted energy, solid Br₂ and Cl₂'s fitted energy.", "Our list of phases has no other structure of this formula, so none was compared.", "Its gap is called direct or indirect in the zone of the magnetic cell, which is twice as large as the crystal's primitive cell and folds its bands.", "In our tests on five chlorides and bromides, the gap in r²SCAN with a U was up to 1.5 eV too narrow.", "r²SCAN+U+rVV10 can choose the wrong magnetic order, or give one to a crystal that really has none.", "With a U, an order of the d orbitals can distort a crystal far more than it really does."], "caution": "Some of these results are doubtful; see the notes after them.", "structure": {"cell": {"a": 8.14, "c": 19.834}, "sites": [["Na", "9d", 0.5, 0, 0.5], ["Na", "9e", 0.5, 0, 0], ["Co", "3a", 0, 0, 0], ["Br", "18h", 0.1535, 0.8465, 0.0765], ["Cl", "6c", 0, 0, 0.2499]], "relaxed_in": "r²SCAN+U+rVV10 (U = 2.3 eV on Co)", "before_relaxation": {"source": "a calculated one, made by putting other elements into a structure from the Materials Project or the Crystallography Open Database and relaxing it with the learned potential PET-OMat", "space_group": "Fm-3m", "cell": {"a": 11.736}, "sites": [["Na", "24d", 0, 0.25, 0.25], ["Co", "4a", 0, 0, 0], ["Br", "24e", 0.2245, 0, 0], ["Cl", "8c", 0.25, 0.25, 0.25]]}}, "values": {"formation_energy_eV_per_atom": -1.635, "energy_above_hull_meV_per_atom": 18, "band_gap_eV": 3.02, "gap_is_direct": true, "least_direct_gap_eV": 3.02, "density_g_per_cm3": 3.27, "volume_Å3_per_atom": 25.29, "magnetic_order": "antiferromagnetic", "kind_of_order_is_decided_in_this_method": true, "net_moment_μB_per_formula_unit": 0.0, "dimensions_of_bonding": 3, "is_polar": false, "nearest_neighbours_Å": {"Co–Br": 2.64, "Na–Cl": 2.87}, "neighbours": {"Na1": "2 Cl at 2.87 Å and 4 Br at 2.88 Å [NaCl₂Br₄ octahedron, angles 81 to 99°]", "Na2": "2 Cl at 2.87 Å and 4 Br at 2.88 Å [NaCl₂Br₄ octahedron, angles 81 to 99°]", "Co": "6 Br at 2.64 Å [CoBr₆ octahedron]", "Br": "1 Co at 2.64 Å and 4 Na at 2.88 Å", "Cl": "6 Na at 2.87 Å"}, "lowest_mixture_of_other_formulas": [{"formula": "NaBr", "space_group": "Fm-3m", "share_of_atoms": 0.533, "formation_energy_eV_per_atom": -1.8, "structure_is_from": "the Materials Project"}, {"formula": "NaCl", "space_group": "Fm-3m", "share_of_atoms": 0.267, "formation_energy_eV_per_atom": -2.091, "structure_is_from": "the Materials Project"}, {"formula": "CoBr2", "space_group": "P-3m1", "share_of_atoms": 0.2, "formation_energy_eV_per_atom": -0.679, "structure_is_from": "the Materials Project"}], "energy_above_that_mixture_meV_per_atom": 18}, "notes_on_the_results": {"notes": ["The crystal's structure is within 0.1 Å of space group Fm-3m.", "The crystal's relaxation began in space group Fm-3m with 15 atoms in the primitive cell, and didn't keep that symmetry.", "Through its 4 Br and 2 Cl, each Na shares edges with 8 Na and 2 Co, and corners with 6 Na (Na–Br/Cl–Na 171 to 180°). Through its 6 Br, Co shares edges with 12 Na.", "The spins lie 8.1 Å or more apart and hardly couple, so they would be paramagnetic at all but the lowest temperatures.", "Occupations of the d shells' natural orbitals, out of 1 for each spin, with U = 2.3 eV on Co: Co, majority 1.00 × 5 and minority 1.00 × 2, 0.14 × 2, 0.03.", "The electrons with a U may settle in several states, and this is the lowest that a search found in this cell. The orbitals with a U have less symmetry than the starting structure, and the atoms were free to follow."]}, "run_times": {"relaxation_and_ground_state": ["The learned potential PET-OMat, first guess at the structure, which DFT may not use (15 atoms): 10 s on 4 vCPUs (AMD EPYC).", "r²SCAN+U+rVV10 single point, 4 runs (15 atoms, 3×3×3 k-mesh, spin-polarised): 49 to 94 s each on 4 vCPUs, summing to 4.7 min.", "r²SCAN+U+rVV10 search for the lowest filling of the orbitals, 3 runs (spin-polarised, light settings): from 53 s (15 atoms, 9 k-points) to 3.6 min (15 atoms, 2×2×2 k-mesh) on 4 vCPUs (Intel Xeon), summing to 5.9 min.", "r²SCAN+U+rVV10 single point, 8 runs (15 atoms): from 9 s (16 k-points, light settings) to 44 s (3×3×3 k-mesh, spin-polarised) on 4 vCPUs, summing to 2.9 min.", "r²SCAN+U+rVV10 single point, 5 runs (30 atoms, spin-polarised, light settings): from 6 s (16 k-points) to 13 s (8 k-points) on 16 vCPUs, summing to 50 s.", "r²SCAN+U+rVV10 relaxation, 6 runs (spin-polarised): from 5 s (15 atoms, 3×3×3 k-mesh, 3 steps) to 26 s (15 atoms, 5×5×5 k-mesh, 2 steps) on 16 vCPUs, summing to 93 s.", "r²SCAN+U+rVV10 single point with band energies, 2 runs (30 atoms, 64 k-points, spin-polarised): 43 s (bands at 20 k-points) and 99 s (bands at 58 k-points) on 16 vCPUs (Intel Xeon).", "Together these used 2.2 vCPU-hours."]}}